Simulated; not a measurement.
{"formula": "HgSO4", "space_group": "Pmn2_1", "property": "relaxed structure and ground state", "method": {"name": "vdW-DF3-opt2", "program": "VASP 6.6.1", "in_general": "The crystal is relaxed with density functional theory in VASP, a plane-wave PAW code, using vdW-DF3-opt2, a nonlocal van der Waals functional, with spin. DFT starts from a learned potential's guess (PET-MAD or PET-OMat) where that lies near the starting structure, and from the starting structure too where the guess goes far. A few collinear magnetic orders are tried wherever a moment survives, and the relaxation keeps the starting symmetry unless such an order lowers it. All this is at 0 K, for perfectly ordered crystals, without zero-point energy, spin–orbit coupling or a Hubbard U. VASP gives the energies, forces and stresses, and our own optimiser moves the atoms and the cell, with the stress corrected for the finite cutoff."}, "structure": {"cell": {"a": 6.624, "b": 4.807, "c": 4.869}, "sites": [["Hg", "2a", 0, 0.1811, 0], ["S", "2a", 0, 0.6764, 0.4885], ["O", "2a", 0, 0.3701, 0.4372], ["O", "2a", 0, 0.716, 0.7914], ["O", "4b", 0.1783, 0.8137, 0.3524]], "relaxed_in": "vdW-DF3-opt2", "starting_structure": "a measured one from the Crystallography Open Database", "before_relaxation": {"space_group": "Pmn2_1", "cell": {"a": 6.572, "b": 4.778, "c": 4.812}, "sites": [["Hg", "2a", 0, 0.1724, 0], ["S", "2a", 0, 0.6745, 0.4944], ["O", "2a", 0, 0.3709, 0.432], ["O", "2a", 0, 0.7124, 0.7893], ["O", "4b", 0.1791, 0.8104, 0.3561]]}}, "values": {"volume_Å3_per_atom": 12.92, "density_g_per_cm3": 6.35, "formation_energy_eV_per_atom": -1.1, "band_gap_eV": 1.4, "least_direct_gap_eV": 1.79, "magnetic_order": "none"}, "measured": ["Measured at an unlisted temperature: a = 6.572 Å, b = 4.778 Å and c = 4.812 Å (Zeitschrift für Kristallographie 153, 121, 1980; COD 8103528). The relaxed volume is 2.6% larger. In the measured cell, the relaxed fractional coordinates put every atom within 0.05 Å of its measured place."], "notes_on_the_results": {"notes": ["Relaxed HgSO₄: space group Pmn2_1, 12 atoms in the primitive cell, 12.92 Å³ per atom, 6.35 g/cm³", "Neighbours: Hg has 7 O at 2.25 to 2.76 Å [1 more O at 2.89 Å]. S has 4 O (2 at 1.49 and 2 at 1.51 Å). O1 has 1 S at 1.49 Å and 1 Hg at 2.31 Å (S–O–Hg 123°). O2 has 1 S at 1.49 Å and 2 Hg at 2.46 and 2.76 Å. O3 has 1 S at 1.51 Å and 2 Hg at 2.25 and 2.73 Å.", "Formation energy: −1.100 eV per atom, from bcc Hg (space group Im-3m; vdW-DF3-opt2 puts this form 17 meV per atom lower than α-Hg), orthorhombic S₈ (space group Fddd) and O₂ molecules.", "Magnetism: no moments survive from a start with parallel spins.", "Band gap (vdW-DF3-opt2): 1.40 eV, indirect, from the zone-boundary point k = (0.5, 0, 0.5) to Γ. The least direct gap is 1.79 eV, at Γ. Here k is in the reciprocal axes of the conventional cell."]}, "run_times": {"this_calculation": ["VASP, vdW-DF3-opt2 single point (12 atoms, 36 k-points, spin-polarised, light settings): 53 s on 16 vCPUs (AMD EPYC).", "The learned potential PET-OMat, finite-difference Hessian to precondition DFT's relaxation, 3 runs (12 atoms): 8 to 10 s each on 4 vCPUs (AMD EPYC), summing to 27 s.", "VASP, vdW-DF3-opt2 relaxation, 3 runs (12 atoms, 3 steps): from 94 s (36 k-points) to 2.6 min (144 k-points) on 16 vCPUs (AMD EPYC), summing to 6.6 min.", "VASP, vdW-DF3-opt2 single point with band energies (12 atoms, 72 k-points, bands at 142 k-points): 1.7 min on 16 vCPUs (AMD EPYC).", "Together these used 2.5 vCPU-hours."]}}